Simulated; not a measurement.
{"formula": "C8H7BrO2", "space_group": "P2_1", "property": "band gap", "method": {"name": "HSE06, without phonons or spin–orbit coupling, but for the values that name the coupling", "program": "dft", "known_error": ""}, "notes": ["HSE06's band edges were sought on its k-mesh, at points where the ground state's bands lie at or near their edges, and where its own levels pointed to a narrower gap. So a place that symmetry doesn't fix is usually taken from those bands, and is only rough.", "Coordinates of k are in the reciprocal axes of the conventional cell."], "values": {"band_gap_eV": 3.76, "gap_type": "indirect", "valence_top_at": "zone-boundary point k = (0.5, 0, −0.5)", "conduction_bottom_at": "zone-boundary point k = (0, 0.5, 0)", "least_direct_gap_eV": 4.05, "least_direct_gap_at": "near k = (0.5, 0.45, −0.45)", "band_gap_with_spin_orbit_eV": 3.76}, "structure": {"cell": {"a": 4.548, "b": 5.292, "c": 15.357, "beta": 94.69}, "sites": [["C", "2a", 0.0186, 0, 0.2589], ["C", "2a", 0.0588, 0.8503, 0.333], ["C", "2a", 0.0931, 0.1247, 0.659], ["C", "2a", 0.1883, 0.4274, 0.8077], ["C", "2a", 0.2979, 0.0537, 0.7264], ["C", "2a", 0.3496, 0.8132, 0.0567], ["C", "2a", 0.3504, 0.2048, 0.8007], ["C", "2a", 0.4194, 0.6301, 0.1307], ["H", "2a", 0.0142, 0.8617, 0.9708], ["H", "2a", 0.0566, 0.0098, 0.6008], ["H", "2a", 0.1431, 0.1722, 0.2525], ["H", "2a", 0.2195, 0.5469, 0.8651], ["H", "2a", 0.2952, 0.9972, 0.0839], ["H", "2a", 0.4224, 0.8807, 0.7211], ["H", "2a", 0.4472, 0.3398, 0.9765], ["O", "2a", 0.1189, 0.7192, -0.0005], ["O", "2a", 0.2885, 0.428, 0.1328], ["Br", "2a", 0.3186, 0.9678, 0.4274]], "relaxed_in": "r²SCAN+rVV10", "starting_structure": "a measured one from the Crystallography Open Database"}, "ground_state": {"method": "r²SCAN+rVV10", "program": "dft", "energy_above_hull_meV_per_atom": 235, "band_gap_eV": 3.01, "magnetic_order": "none"}, "notes_on_the_results": {"notes": ["Spin–orbit coupling doesn't change the gap in r²SCAN on this structure, and so is taken not to change HSE06's.", "The remaining notes are on the crystal's structure and ground state.", "Its volume ends 7% smaller than in the measured structure from which it began. The calculation leaves out thermal and zero-point expansion."]}, "run_times": {"this_property": ["HSE06 single point with band energies (36 atoms, 18 k-points, bands at 8 k-points): 26 s on 16 vCPUs (AMD EPYC).", "r²SCAN single point (36 atoms, 24 k-points): 15 s on 4 vCPUs (AMD EPYC).", "r²SCAN single point (36 atoms, 112 k-points): 15 s on 16 vCPUs (AMD EPYC).", "r²SCAN single point with band energies, 3 runs (36 atoms, 24 k-points): from 10 s (bands at 50 k-points) to 17 s (bands at 49 k-points) on 16 vCPUs (AMD EPYC), summing to 43 s.", "r²SCAN+SOC single point with band energies (36 atoms, 24 k-points, with a search for the band edges over many further k-points): 55 s on 16 vCPUs (AMD EPYC).", "Together these used 38 vCPU-minutes.", "Of these, the runs added for a study of the band edges with spin–orbit coupling (methods run: r²SCAN, r²SCAN+SOC) used 31 vCPU-minutes.", "A calculation may also rest on runs that weren't added for it."]}}